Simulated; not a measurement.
{"formula": "Fe9Rh3B4", "space_group": "Pm", "property": "magnetic ground state among collinear orders", "method": {"name": "r²SCAN", "program": "dft", "known_error": "On metals of V to Ni other than oxides and halides in our tests, it told rightly whether a magnet has a net moment or is an antiferromagnet in 82 of 96, made strong magnets' net moments 14% too large on average, and gave moments to 13 of 22 that have no magnetic order. Its competing phases and elements may have used any of our builds. Put on one zero, their energies agreed within 0.13 meV per atom in nine of ten, but about one magnetic run in fifty ended in another state."}, "notes": ["The moments are spins alone, and a site's is that within a sphere whose radius is about 0.4 of its atom's shortest bond.", "A label such as Fe1 counts that element's sites, in the structure's order.", "Moments that are too large can reverse the polarisation's sign, as they do in iron.", "r²SCAN puts the magnetic metals Cr, Fe and Co too low in energy beside many of their compounds, so one that has been made can seem unstable, most of all where that element is among its competing phases.", "In our tests r²SCAN made most magnetic metals' net moments too large, a few by over half. A weak moment can be several times too large, and even a large one may not be real."], "caution": "Some of these results are doubtful; see the notes after them.", "values": {"magnetic_order": "ferromagnetic", "kind_of_order_is_decided_in_this_method": true, "net_moment_μB_per_formula_unit": 24.21, "magnetisation_T": 1.68, "site_moments_μB": {"Fe1": 2.76, "Fe2": 2.64, "Fe3": 2.62, "Fe4": 2.51, "Fe5": 2.59, "Rh1": 0.48, "Rh2": 0.5, "Rh3": 0.5, "B1": -0.19, "B2": -0.19, "B3": -0.17, "B4": -0.17}, "spin_polarisation_at_fermi_level_percent": -54, "list_of_orders": [{"order": "parallel spins", "energy_meV_per_magnetic_atom": 0}, {"order": "spins opposed in none of the Fe3–Fe4 pairs at 2.42 Å, none of the Fe2–Fe5 pairs at 2.47 Å, none of the Fe3–Fe5 pairs at 2.47 Å, none of the Fe2–Fe4 pairs at 2.49 Å and all of the Fe3–Fe3 pairs at 2.70 Å", "energy_meV_per_magnetic_atom": 40}, {"order": "spins opposed in none of the Fe3–Fe4 pairs at 2.42 Å, all of the Fe2–Fe5 pairs at 2.47 Å, none of the Fe3–Fe5 pairs at 2.47 Å, none of the Fe2–Fe4 pairs at 2.49 Å and none of the Fe3–Fe3 pairs at 2.70 Å", "energy_meV_per_magnetic_atom": 85}, {"order": "spins opposed in all of the Fe3–Fe4 pairs at 2.42 Å, none of the Fe2–Fe5 pairs at 2.47 Å, none of the Fe3–Fe5 pairs at 2.47 Å, none of the Fe2–Fe4 pairs at 2.49 Å and none of the Fe3–Fe3 pairs at 2.70 Å", "energy_meV_per_magnetic_atom": 146}]}, "structure": {"cell": {"a": 4.45, "b": 6.923, "c": 5.457, "beta": 89.56}, "sites": [["Fe", "1a", 0, 0, 0], ["Fe", "2c", 0.0333, 0.3038, 0.7001], ["Fe", "2c", 0.2443, 0.3052, 0.1954], ["Fe", "2c", 0.5365, 0.187, 0.8499], ["Fe", "2c", 0.7474, 0.1922, 0.341], ["Rh", "1a", 0.2604, 0, 0.4958], ["Rh", "1b", 0.5107, 0.5, 0.5468], ["Rh", "1b", 0.7627, 0.5, 0.0484], ["B", "1a", 0.4601, 0, 0.1436], ["B", "1a", 0.8048, 0, 0.637], ["B", "1b", 0.3135, 0.5, 0.901], ["B", "1b", 0.966, 0.5, 0.4041]], "relaxed_in": "r²SCAN", "starting_structure": "a calculated one from the Materials Project"}, "ground_state": {"method": "r²SCAN", "program": "dft", "energy_above_hull_meV_per_atom": 62}, "notes_on_the_results": {"notes": ["By their coarse meshes of k-points, the list's energies can be several meV off.", "The polarisation is averaged over about 0.1 eV, and is negative since it favours the minority spin.", "This is the lowest state found from 44 collinear starts. The list's distances and energies, per Fe, are from rougher runs with fewer k-points, on the structure relaxed from parallel spins. With the two compared states relaxed and with the full k-points, the best other state lies 36 meV per Fe higher. The list leaves out further states, from +117 up."]}}